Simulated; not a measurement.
{"formula": "NaC4N3", "space_group": "P-1", "property": "elastic stiffness", "method": {"name": "r²SCAN, from the stresses under strains of about 1% with the atoms relaxed, at 0 K", "program": "dft", "known_error": "In our tests of r²SCAN on semiconductors and insulators without moments, the bulk modulus was typically 6% from the measured one (167 crystals), and the shear modulus 4%, mostly too high (57)."}, "notes": ["The constants are the independent ones, in Voigt's notation, with x along a and y in the plane of a and b.", "The first three moduli are a polycrystal's, as Hill's means of Reuss's and Voigt's bounds, and they give the sound speeds and the Debye temperature. The hydrostatic bulk modulus is a single crystal's, in the limit of zero pressure. The minimum conductivity is Cahill's estimate of what vibrations alone would carry in the same solid fully disordered, at high temperature, and isn't the crystal's.", "An elastically stable crystal can still have unstable vibrations.", "The remaining notes are on the crystal's structure and ground state.", "The gap in r²SCAN is typically 20 to 30% too narrow, by our tests."], "caution": "Some of these results are doubtful; see the notes after them.", "structure": {"cell": {"a": 3.693, "b": 7.672, "c": 9.248, "alpha": 73.89, "beta": 90, "gamma": 80.22}, "sites": [["Na", "2i", 0.1792, 0.1517, 0.3409], ["C", "2i", 0.2345, 0.2299, 0.9494], ["C", "2i", 0.2516, 0.1825, 0.7003], ["C", "2i", 0.2871, 0.2926, 0.7945], ["C", "2i", 0.3585, 0.4706, 0.7334], ["N", "2i", 0.1901, 0.182, 0.0774], ["N", "2i", 0.2235, 0.0913, 0.6206], ["N", "2i", 0.4161, 0.6196, 0.684]], "relaxed_in": "r²SCAN", "starting_structure": "a calculated one from the Materials Project"}, "values": {"bulk_modulus_GPa": 19.3, "shear_modulus_GPa": 6.2, "young_modulus_GPa": 16.8, "poisson_ratio": 0.35, "elastically_stable": true, "elastic_constants_GPa": {"C11": 24.6, "C12": 14.7, "C13": 8.7, "C22": 40.8, "C23": 23.2, "C33": 56.5, "C44": 7.6, "C55": 3.2, "C66": 7.6, "C14": -0.3, "C15": -1.2, "C16": 4.0, "C24": 3.8, "C25": -1.4, "C26": 11.0, "C34": 5.0, "C35": -4.1, "C36": 7.9, "C45": 1.7, "C46": 1.8, "C56": -2.0}, "density_g_per_cm3": 1.52, "hydrostatic_bulk_modulus_GPa": 14.7, "bulk_modulus_bounds_GPa": [14.7, 23.9], "shear_modulus_bounds_GPa": [3.7, 8.7], "universal_anisotropy_index": 7.4, "bulk_over_shear_modulus": 3.11, "young_moduli_along_x_y_z_GPa": [18.9, 17.6, 35.6], "linear_compressibilities_along_x_y_z_per_TPa": [32.8, 22.7, 12.4], "longitudinal_sound_speed_km_per_s": 4.26, "transverse_sound_speed_km_per_s": 2.02, "mean_sound_speed_km_per_s": 2.28, "debye_temperature_K": 272, "minimum_lattice_thermal_conductivity_W_per_m_K": 0.74}, "ground_state": {"method": "r²SCAN", "program": "dft", "energy_above_hull_meV_per_atom": 304, "magnetic_order": "none"}, "notes_on_the_results": {"notes": ["The crystal is so anisotropic that its polycrystal's moduli are only a rough guide.", "Its softest strain costs so little that a small error could make it unstable, so the shear modulus, and all that follows from that, is rough."]}, "run_times": {"this_property": ["r²SCAN relaxation in a fixed cell for the elastic constants, 13 runs (16 atoms, 96 k-points): from 8 s (2 steps) to 21 s (5 steps) on 16 vCPUs (AMD EPYC), summing to 3.4 min."]}}